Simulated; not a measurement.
{"formula": "KNbO3", "space_group": "Amm2", "property": "elastic stiffness", "method": {"name": "r²SCAN, from the stresses under small strains with the atoms relaxed, at 0 K", "program": "dft", "known_error": "In our tests of r²SCAN on semiconductors and insulators without moments, the bulk modulus was typically 6% from the measured one (167 crystals), and the shear modulus 4%, mostly too high (57)."}, "notes": ["The remaining notes are on the crystal's structure and ground state.", "The gap in r²SCAN is typically 20 to 30% too narrow, by our tests."], "caution": "Some of these results are doubtful; see the notes after them.", "values": {"bulk_modulus_GPa": null, "shear_modulus_GPa": null, "young_modulus_GPa": null, "poisson_ratio": null, "elastically_stable": null, "elastic_constants_GPa": null, "density_g_per_cm3": 4.59}, "measured": ["The measured bulk modulus is 142 GPa, by x-ray diffraction (quoted by Errandonea and Moya, arXiv:cond-mat/9707309, 1997).", "The measured elastic constant C₃₃ is 186 GPa (quoted by Collet and Destrade, arXiv:1304.6268, 2013). In this crystal's measurements the axes have been renamed where needed, so that they should be the calculated cell's. The papers may name them otherwise.", "A bulk modulus that is fitted to volumes under pressure depends on how fast the fit lets it rise with pressure, and can be off by several per cent. At room temperature it also tends to lie below its value at 0 K.", "Crystals usually soften as they warm, so a modulus that is measured at room temperature tends to lie below the true one at 0 K.", "Measured: density 4.617 g/cm³ (orthorhombic).", "Measured: density 4.59 g/cm³ (298 K)."], "structure": {"cell": {"a": 3.966, "b": 5.716, "c": 5.742}, "sites": [["K", "2a", 0, 0, 0], ["Nb", "2b", 0.5, 0, 0.4854], ["O", "2a", 0, 0, 0.5226], ["O", "4e", 0.5, 0.2463, 0.2703]], "relaxed_in": "r²SCAN", "starting_structure": "a measured one from the Crystallography Open Database"}, "ground_state": {"method": "r²SCAN", "program": "dft", "energy_above_hull_meV_per_atom": 0, "magnetic_order": "none"}, "notes_on_the_results": {"notes": ["Two cells with opposite strains lie on average 0.07 meV per atom lower than they would if their stress were linear in the strain, so the stresses give no reliable elastic constants. That happens where the structure is a shallow saddle at 0 K, so that a small strain of either sign tips its atoms off their places.", "A linear fit to the stresses all the same gives, in GPa, C₁₁ = 364, C₁₂ = 102, C₁₃ = 92.1, C₂₂ = 221, C₂₃ = 33.4, C₃₃ = 199, C₄₄ = 24.1, C₅₅ = 81.4, C₆₆ = 94.9 (atoms relaxed under strains of about 1%, x along a and y in the plane of a and b). Hill's mean of those gives a bulk modulus of 128 GPa and a shear modulus of 67.1 GPa. These numbers may be far off, and don't count as results."]}, "run_times": {"this_property": ["r²SCAN relaxation in a fixed cell for the elastic constants, 7 runs (5 atoms, 250 k-points): from 8 s (1 step) to 34 s (4 steps) on 4 vCPUs, summing to 2.0 min."]}}